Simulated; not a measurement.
{"formula": "NiIBr4", "space_group": "C2/c", "property": "one free layer's structure and bands, and the energy to peel it off the crystal", "method": {"name": "r²SCAN+U+rVV10 (U = 2.4 eV on Ni)", "program": "dft", "known_error": "Layers with moments or a Hubbard U are all but untested against measurement, and in our tests of r²SCAN+rVV10 on others its exfoliation energies lay within the wide scatter of measurements for three crystals and 35% under the one measurement for a fourth, and of gapless layers only graphene has been compared, whose work function it put 0.3 eV too low."}, "notes": ["Energies are for each Å² that the layer has in the crystal.", "The layer's gap and levels depend on the Hubbard U, and on the program: in our tests on three such layers, two programs' gaps differed by 0.03 to 0.5 eV.", "The layer's values leave out spin–orbit coupling.", "The free layer keeps the order of spins that it has within the crystal, and no other was tried.", "The shortest contact between the crystal's layers is I–Br.", "The layer was relaxed with about 14 Å of vacuum between its images, keeping its symmetry, and wasn't tested for distortions or unstable vibrations. Its cell is converged to about 0.3% by its stress, with any steps made between relaxations in fixed cells.", "The space group and the ground state are the bulk crystal's, as are the sizes of the errors in the later notes, though their warnings about the method hold for the layer too.", "The remaining notes are on the crystal's structure and ground state.", "r²SCAN+U+rVV10 can choose the wrong magnetic order, or give one to a crystal that really has none."], "caution": "The crystal's structure or ground state is in some doubt; see the notes after the results.", "structure": {"free_layer": {"layer_group_in_its_standard_setting": "p112/a", "cell": {"a": 6.512, "b": 7.08, "gamma": 102.69}, "columns": ["element", "x", "y", "height_Å", "moment_within_its_sphere_μB"], "atoms": [["Ni", 0.75, 0.0, -0.863, 1.51], ["Ni", 0.25, 0.0, 0.863, 1.51], ["I", 0.25, 0.5, -2.647, -0.22], ["I", 0.75, 0.5, 2.647, -0.22], ["Br", 0.5785, 0.7987, -2.907, -0.01], ["Br", 0.9215, 0.2013, -2.907, -0.01], ["Br", 0.0129, 0.7967, -0.803, -0.05], ["Br", 0.4871, 0.2033, -0.803, -0.05], ["Br", 0.5129, 0.7967, 0.803, -0.05], ["Br", 0.9871, 0.2033, 0.803, -0.05], ["Br", 0.0785, 0.7987, 2.907, -0.01], ["Br", 0.4215, 0.2013, 2.907, -0.01]], "relaxed_in": "r²SCAN+U+rVV10 (U = 2.4 eV on Ni)"}, "bulk_crystal": {"cell": {"a": 8.466, "b": 15.598, "c": 6.468, "beta": 119.89}, "sites": [["Ni", "4e", 0, 0.0503, 0.25], ["I", "4e", 0, 0.6613, 0.25], ["Br", "8f", 0.1814, 0.1821, 0.2282], ["Br", "8f", 0.1975, 0.0535, 0.6908]], "relaxed_in": "r²SCAN+U+rVV10 (U = 2.4 eV on Ni)", "starting_structure": "a calculated one from the Alexandria database"}}, "values": {"exfoliation_energy_meV_per_Å2": 14.2, "exfoliation_energy_meV_per_atom": 56, "layer_band_gap_eV": 0.0, "layer_states_at_fermi_level_per_eV_per_atom": 0.32, "layer_gap_of_one_spin_eV": 1.82, "layer_work_function_eV": 6.55, "layer_magnetic_order": "ferromagnetic", "layer_net_moment_μB_per_formula_unit": 1.0, "layer_thickness_between_outermost_nuclei_Å": 5.81, "layer_strain_when_freed_percent": {"least": -8.3, "greatest": 3.3}, "layer_spacing_in_the_crystal_Å": 7.8, "shortest_contact_between_layers_Å": 3.63}, "ground_state": {"method": "r²SCAN+U+rVV10", "program": "dft", "energy_above_hull_meV_per_atom": 115, "magnetic_order": "ferromagnetic"}, "notes_on_the_results": {"notes": ["The layer is a half-metal, whose Fermi level lies in the gap of one spin.", "Its electrons with a Hubbard U keep the orbitals that they fill in the crystal.", "The remaining notes are on the crystal's structure and ground state.", "The crystal comes out as a metal with its U, which suits insulators: a U favours moments, and an order of charges or orbitals that would open a gap can be missed.", "Spin–orbit coupling takes the ground state's density of states at the Fermi level from 0.31 to 0.41 per eV per atom."]}, "run_times": {"this_property": ["r²SCAN+U+rVV10 single point, 10 runs (12 atoms, spin-polarised): from 72 s (72 k-points, cell with vacuum) to 3.6 min (648 k-points) on 16 vCPUs (Intel Xeon), summing to 24 min.", "r²SCAN+U+rVV10 relaxation in a fixed cell, 10 runs (12 atoms, 72 k-points, spin-polarised, cell with vacuum): from 1.7 min to 4.3 min (both of those: 5 steps) on 16 vCPUs (Intel Xeon), summing to 24 min.", "r²SCAN+U+rVV10 single point with band energies, 2 runs (12 atoms, 72 k-points, spin-polarised, cell with vacuum): 2.7 min (bands at 128 k-points) and 4.2 min (bands at 114 k-points) on 16 vCPUs (Intel Xeon).", "Together these used 14 vCPU-hours."]}}